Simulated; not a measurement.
{"formula": "YFe4Ge6", "space_group": "I-42m", "property": "Bader charges", "method": {"name": "r²SCAN, with Bader's analysis of the density", "program": "our DFT code", "known_error": "In our tests on over 100 crystals, our DFT code's and VASP's mean charges of an element differed by 0.01 e in the median, and by about 0.3 e at most, in perchlorates, where our DFT code's match a calculation with all the electrons."}, "notes": ["Sites are numbered by element in the order of the structure's list, and are given only where an element's atoms differ by 0.05 e or more.", "A Bader charge is not an oxidation state: in a salt it's usually smaller, and in an alloy it also counts how the atoms share the space.", "Our own script averages the atoms' charges, and gives any maximum of the density on a bond between two like atoms of a non-metal or metalloid to those atoms.", "Electrons between the atoms, as in an electride, count as an atom's unless the density has a maximum there.", "The remaining notes are on the crystal's structure and ground state.", "r²SCAN puts the magnetic metals Cr, Fe and Co too low in energy beside many of their compounds, so one that has been made can seem unstable, most of all where that element is among its competing phases.", "r²SCAN can give a metal moments that are too large, or that the real one lacks, and can choose the wrong order."], "caution": "The crystal's structure or ground state is in some doubt; see the notes after the results.", "values": {"mean_charges_e": {"Y": 1.72, "Fe": -0.14, "Ge": -0.2}, "charges_of_unlike_sites_e": {"Ge1": -0.23, "Ge2": -0.18}, "mean_basin_volumes_Å3": {"Y": 14.8, "Fe": 12.1, "Ge": 17.7}}, "structure": {"cell": {"a": 6.237, "c": 8.692}, "sites": [["Y", "2a", 0, 0, 0], ["Fe", "8i", 0.1607, 0.1607, 0.4136], ["Ge", "4c", 0, 0.5, 0], ["Ge", "8i", 0.1857, 0.1857, 0.7018]], "relaxed_in": "r²SCAN", "starting_structure": "a calculated one from the Open Quantum Materials Database"}, "ground_state": {"method": "r²SCAN", "program": "our DFT code", "energy_above_hull_meV_per_atom": 108, "magnetic_order": "antiferromagnetic"}, "notes_on_the_results": {"notes": ["The remaining notes are on the crystal's structure and ground state.", "In its magnetic order, a distortion shifts atoms by up to 0.07 Å, which is averaged out in the structure that is given."]}, "run_times": {"this_property": ["Our DFT code, r²SCAN single point with Bader charges (22 atoms, 256 k-points, spin-polarised): 2.6 min on 16 vCPUs (AMD EPYC)."]}}